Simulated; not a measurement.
{"step": "CH3OH* + Br* → CH3O* + HBr*", "covered_by": "Br*, 6 in the cell, or 5.3 a nm²", "face": "Mo(110)", "about": "Part of a network of reactions for the thermal atomic layer deposition of Mo on itself. The slab was cut from the crystal at rev-vdW-DF2's lattice (a = 3.149 Å), and is 6.7 Å thick, with its lowest 50% of atoms held. In rev-vdW-DF2's tests of this slab with Cl, CO and an adatom, a finer k-mesh than the energies' moved an energy of adsorption by up to 0.03 eV (1.5%), a wider cell (where the site was the same) by 0.02 eV (0.8%), and more held layers by 0.02 eV (0.9%), where the percentages are of those energies' mean size. ", "method": "Plane-wave PAW DFT in our DFT code. rev-vdW-DF2 made the structures and vibrations, from starts that learned potentials proposed, and r²SCAN+rVV10, optB88-vdW and RPBE are single points on those structures. optB88-vdW is close kin to rev-vdW-DF2, so their agreement shows little. RPBE has no dispersion, so it binds large fragments too weakly, to the slab and to each other. A star marks what is adsorbed. Energies are electronic, with no zero-point energy unless they say so. PET-MAD ran with D3 dispersion. The slab is Mo64, with its lowest 32 atoms held, in a cell of 1.12 nm² by 25 Å, with a dipole correction. Its k-mesh is 2×2 shifted for structures and 3×3 for energies, which are extrapolated from a Gaussian smearing of 0.2 eV. Each energy had a search for lower electronic states. rev-vdW-DF2's also tested for a magnet, and the other methods have spin only where it found one. In a bond or a structure the slab's atoms are marked (s) and the layer's (l), and z is from the slab's highest atom under the layer alone. Atoms count as bonded within 1.22 times the sum of their covalent radii plus 0.1 Å, and hollows of different stacking aren't told apart. Wavenumbers are with the slab held still, so by the reduced mass the stretch of a bond to one of its atoms is too low, by up to about half where that atom is much the lighter. The layer is held still too, so the stretch of a heavy atom's bond to one of its light atoms can be several times too low. The layer's copies are spectators, and whatever the equation names is added to them. Every structure has that same count, which stay whole on the slab but are arranged anew, and its energy is taken against the layer alone, as its own search arranged it, which needn't be the lowest way. What is added can squeeze the spectators into the rest of a small cell, which can cost more than on a wide face at this coverage. Only a metal atom that is added, bare or in a complex, may bond to spectators, and not if one of its ligands is their like. Any other bond to one counts as another species, and so as another step. Whether such a layer would form, or last at a process's temperature, isn't tested here. Each reactant and product is at its lowest found, in a cell of its own with the whole layer.", "the_layer_alone_in_rev-vdW-DF2": {"copies_by_their_bonds": {"Br to 3 Mo": 6}}, "search": "The learned potential PET-MAD began 18 scans and 40 guesses with the bonds half made, tried tops in 112 further arrangements of the spectators, and refined the lowest. DFT tried 3 of its lowest paths, and a lower one may exist. Moves between sites, of the spectators too, are taken to be faster than the step.", "known_errors": ["Against 15 barriers of small molecules on Ru, Rh, Ir and NiAl, derived from measurements (three are those of functionals that match molecular beams, one of them RPBE), the mean absolute error was 0.41 eV (46% of the mean size) in rev-vdW-DF2, 0.50 (55%) in r²SCAN+rVV10, 0.35 (39%) in optB88-vdW and 0.16 (18%) in RPBE. On average rev-vdW-DF2 put the 7 from the gas 0.56 eV (77%) too low, the 5 splittings on the surface 0.29 eV (31%) too low and the 3 recombinations 0.28 eV (22%) too high. In rev-vdW-DF2, 29 differences between them of over 0.2 eV (0.87 on average) were 58% off, and 86% had the right sign. So rev-vdW-DF2 missed our pass mark (0.2 eV and 25%, with differences under 50% off and 85% right in sign). RPBE met it. Trends between faces are barely tested. No measured case had a halogen, a precursor or a large ligand, or was on Mo or a silicide.", "That check is of clean faces. Among spectators only two values were checked, water's binding among O on Ru and CO's barrier to burning among O on Rh (with 0.44 of a layer, against the measured 0.5), and the mean absolute error was 0.18 eV (20% of the mean size) in rev-vdW-DF2, 0.33 (37%) in r²SCAN+rVV10, 0.18 (21%) in optB88-vdW and 0.27 (30%) in RPBE. These are too few for a pass.", "A lower arrangement may exist. A fragment that is no step's reactant has seldom had such a start.", "Of 161 random states and tops on covered faces, a search twice as long from another seed found one lower by over 0.1 eV for 29 (18%), by 1.12 eV at most, and only a higher one for 25. It found one for 1 of the 2 that had none.", "In 14 random cases with no spin in the narrower cells, VASP's r²SCAN+rVV10 gave the saddles' heights over their two ends within 0.008 eV of this program's on average (1.0% of their mean size), and 0.04 eV at worst."], "outcome": "The top is a saddle that was converged on DFT's forces, with a negative curvature along its mode. DFT relaxations from its two sides gave the structures before and after it. Those could stop at 0.05 eV/Å, so either may be a shelf and no true minimum.", "top_above_the_reactants_eV": {"covered": {"rev-vdW-DF2": 1.33, "r²SCAN+rVV10": 1.45, "optB88-vdW": 1.29, "RPBE": 1.55, "range": "0.26 eV, 19% of their mean size (0.16 eV without RPBE)"}, "clean": {"rev-vdW-DF2": 1.31, "r²SCAN+rVV10": 1.43, "optB88-vdW": 1.29, "RPBE": 1.54}}, "top_above_the_products_eV": {"covered": {"rev-vdW-DF2": 0.58, "r²SCAN+rVV10": 0.59, "optB88-vdW": 0.58, "RPBE": 0.6, "range": "0.02 eV, 3% of their mean size (0.01 eV without RPBE)"}, "clean": {"rev-vdW-DF2": 0.33, "r²SCAN+rVV10": 0.35, "optB88-vdW": 0.32, "RPBE": 0.35}}, "reaction_energy_eV": {"covered": {"rev-vdW-DF2": 0.75, "r²SCAN+rVV10": 0.86, "optB88-vdW": 0.71, "RPBE": 0.95, "range": "0.24 eV, 29% of their mean size (0.15 eV without RPBE)", "signs": "agree"}, "clean": {"rev-vdW-DF2": 0.98, "r²SCAN+rVV10": 1.08, "optB88-vdW": 0.98, "RPBE": 1.19}}, "rise_of_the_top_from_the_clean_face_eV": {"rev-vdW-DF2": 0.8, "r²SCAN+rVV10": 0.82, "optB88-vdW": 0.75, "RPBE": 1.08, "range": "0.33 eV, 38% of their mean size (0.07 eV without RPBE)", "signs": "agree"}, "rates": {"about": "By transition-state theory, at kT/h over the highest in free energy of the top and the two sides, with no tunnelling, diffusion or count of equivalent paths. Where two fragments meet, a constant is per site, and is to be multiplied by both coverages. The adsorbate's atoms vibrate harmonically on a rigid slab, with imaginary modes and those under 50 cm⁻¹ raised to that, which understates the entropy of what is loosely bound. They leave out the layer's own vibrations and the entropy of its arrangements.", "°C": [200, 300, 400], "forward": {"rev-vdW-DF2_zero_point_change_to_the_top_eV": -0.14, "rev-vdW-DF2_prefactor_over_the_top_at_300_°C_per_s": "3.5e+12", "log10_rate_constant_per_s": {"rev-vdW-DF2": [-0.2, 2.0, 3.6], "r²SCAN+rVV10": [-1.4, 1.0, 2.8], "optB88-vdW": [0.3, 2.5, 4.0], "RPBE": [-2.5, 0.2, 2.0], "range": [2.8, 2.3, 2.0], "range_without_RPBE": [1.7, 1.5, 1.2]}}, "backward": {"rev-vdW-DF2_zero_point_change_to_the_top_eV": -0.02, "rev-vdW-DF2_prefactor_over_the_top_at_300_°C_per_s": "7.6e+12", "log10_rate_constant_per_s": {"rev-vdW-DF2": [6.9, 7.9, 8.7], "r²SCAN+rVV10": [6.8, 7.9, 8.7], "optB88-vdW": [6.9, 8.0, 8.8], "RPBE": [6.7, 7.8, 8.6], "range": [0.2, 0.2, 0.2], "range_without_RPBE": [0.1, 0.1, 0.1]}}}, "in_rev-vdW-DF2": {"apart": {"CH3OH*": "O to 1 Mo", "Br*": "Br to 3 Mo", "HBr*": "Br to 1 Mo", "CH3O*": "O to 3 Mo"}, "along_the_path": {"before": {"eV_against_the_top_on_the_structures_mesh": -1.07, "parting_O5–H6_Å": 1.0, "forming_H6–Br7_Å": 2.13, "bonded": "O to 1 Mo; Br to 1 Mo"}, "top": {"eV_against_the_top_on_the_structures_mesh": 0.0, "parting_O5–H6_Å": 2.24, "forming_H6–Br7_Å": 1.46, "bonded": "O to 2 Mo; Br to 1 Mo"}, "after": {"eV_against_the_top_on_the_structures_mesh": -0.25, "parting_O5–H6_Å": 3.39, "forming_H6–Br7_Å": 1.55, "bonded": "O to 3 Mo; Br to 1 Mo"}}, "at_the_top": {"bonds_to_the_slab_Å": {"O5–Mo(s)": [2.08, 2.17], "Br7–Mo(s)": [2.8]}, "own_bonds_Å": {"C1–H2": 1.1, "C1–H3": 1.1, "C1–H4": 1.1, "C1–O5": 1.43, "H6–Br7": 1.46}, "bader_charge_e": -0.6, "bader_charges_e": {"C1": 0.47, "H2": 0.01, "H3": 0.02, "H4": 0.02, "O5": -1.13, "H6": 0.16, "Br7": -0.14}, "work_function_eV": {"the_layer_alone": 4.43, "with_it": 4.13}, "wavenumbers_cm-1": "246i 51 75 79 136 167 182 200 308 343 401 984 1109 1132 1404 1423 1434 2272 2903 2975 2983", "to_the_nearest_spectators_Å": ["H6–Br(l) 2.64", "H4–Br(l) 2.89", "H4–Br(l) 3.01"], "structure_Å": "C1 0.00 0.00 2.87; H2 -0.38 0.85 3.46; H3 -0.16 -0.94 3.42; H4 1.08 0.14 2.70; O5 -0.71 -0.07 1.63; H6 -2.53 -0.28 2.92; Br7 -3.38 -1.44 2.70; Mo(s) -0.24 -1.22 -0.03; Mo(s) -1.26 1.32 0.05; Mo(s) -3.13 -1.27 -0.09; Br(l) -2.77 2.23 2.14; Br(l) 3.87 -0.25 2.04; Br(l) 1.69 3.00 2.04"}}, "run_times": ["a search for a fragment's layers with the learned potential PET-MAD (78 atoms): 1,186 s on 16 vCPUs (AMD EPYC).", "anneals by molecular dynamics, and relaxations with a learned potential, and not DFT (70 atoms): 137 s on one shared H100.", "relaxations with a learned potential, and not DFT (70 atoms): 1 s on one shared H100.", "rev-vdW-DF2 relaxation of a slab in our DFT code, 4 runs (70 atoms): 35 to 64 s each on 16 vCPUs (AMD EPYC).", "rev-vdW-DF2 single point on a slab in our DFT code, with a search for lower electronic states, 4 runs (70 to 77 atoms): 18 to 619 s each on 16 vCPUs (AMD EPYC, Intel Xeon).", "a search for a fragment's poses with the learned potential PET-MAD (70 atoms): 112 s on 16 vCPUs (AMD EPYC).", "a search for a step's saddles with the learned potential PET-MAD, 2 runs (71 to 77 atoms): 1,302 to 1,598 s each on 16 vCPUs (AMD EPYC, Intel Xeon).", "a search for a fragment's poses among spectators with the learned potential PET-MAD (76 atoms): 265 s on 16 vCPUs (Intel Xeon).", "rev-vdW-DF2 search for a saddle and its ends in our DFT code, with the learned potential PET-MAD choosing the steps (77 atoms): 1,047 s on 16 vCPUs (AMD EPYC).", "r²SCAN+rVV10 single point on a slab in our DFT code, with a search for lower electronic states, 2 runs (70 to 77 atoms): 139 to 825 s each on 16 vCPUs (AMD EPYC, Intel Xeon).", "optB88-vdW single point on a slab in our DFT code, with a search for lower electronic states, 2 runs (70 to 77 atoms): 65 to 182 s each on 16 vCPUs (Intel Xeon).", "RPBE single point on a slab in our DFT code, with a search for lower electronic states, 2 runs (70 to 77 atoms): 48 to 87 s each on 16 vCPUs (Intel Xeon).", "rev-vdW-DF2 force constants of an adsorbate by finite differences in our DFT code, 2 runs (77 atoms): 325 to 766 s each on 16 vCPUs (AMD EPYC, Intel Xeon)."]}